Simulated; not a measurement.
{"formula": "CuFeSe2", "space_group": "P-42m", "property": "lattice thermal conductivity", "of": {"temperature_K": 300}, "method": {"name": "the phonons' Boltzmann equation with three-phonon, four-phonon and isotope scattering but none by spins, and wave-like tunnelling between branches, on forces from r²SCAN", "program": "The DFT code, phono3py 4.13 and FourPhonon 1.3, with our own scripts for the force constants", "known_error": "In our test of r²SCAN near 300 K on 44 crystals that are bonded in three dimensions, it lay typically 13% above single crystals' measured values and 50% above polycrystals', and one in ten was off by a factor of 2. None of those was a metal or a magnet, or held hydrogen."}, "notes": ["The conductivity is a mean over directions, for the perfect lattice as it is at 0 K, whether or not that survives to this temperature.", "The force constants were fitted to the forces in 68 randomly displaced supercells, with Born charges found by perturbation theory with PBEsol+U, on the crystal as relaxed in that, with a U of 3.5 eV on Fe.", "The forces are those of the antiferromagnetic state that was calculated, at 0 K. Heat that the spins carry is left out, and so is their scattering of phonons. That scattering would lower the lattice's part, above all where the spins are disordered. In our test at 300 K, MnF₂, MnO and MnTe, and NiO and Fe₂O₃ with a U, came out at 0.7 to 1.4 times their measured conductivities, but Cr₂O₃ at 3.4 times.", "The strongest bonds set the cubic forces' share, which says little of a loosely held atom.", "The carriers' medians are weighted by the heat that each mode carries, and that of the free path needn't be the product of the other two. These medians follow whichever modes still carry the heat, so more scattering can raise them.", "Branches are counted from the lowest at each wavevector.", "The phonons' mesh has 1,331 wavevectors, and a listed mode's share of the heat is that of all its equivalent wavevectors together. The modes nearest Γ also stand for the longer waves that the mesh misses, so their shares, and those of the lowest frequencies, depend on the mesh. The four-phonon rates are sampled at random, so the lifetime and share of a mode that is scattered mostly that way can be far off.", "Tunnelling between branches is in the conductivity, and is left out of the shares of the heat and of the medians.", "The grains' walls are taken to scatter every phonon. The values by axis within one grain have the bulk crystal's tunnelling.", "An element's sites are numbered in the order in which the structure lists them.", "The heat capacity and the diffusivity too are the vibrations' alone.", "Wavevectors q are in the reciprocal axes of the conventional cell.", "The remaining notes are on the crystal's structure and ground state.", "A real form can lie above another if it is made at high pressure or temperature. DFT can also misrank two forms, as r²SCAN puts rutile above anatase, and hcp Co above bcc.", "r²SCAN's large moments can open a gap in a chalcogenide or pnictide of Fe, Co or Ni that is really a metal, as FeSe is, though a real gap may also be over twice as wide.", "r²SCAN can choose the wrong magnetic order, or give one to a crystal that really has none."], "caution": "The crystal's structure or ground state is in some doubt; see the notes after the results.", "structure": {"cell": {"a": 5.53, "c": 5.45}, "sites": [["Cu", "1a", 0, 0, 0], ["Cu", "1c", 0, 0, 0.5], ["Fe", "2e", 0.5, 0, 0], ["Se", "4n", 0.2599, 0.2599, 0.2549]], "relaxed_in": "r²SCAN", "starting_structure": "a measured one from the Crystallography Open Database"}, "values": {"conductivity_W_per_m_K": 3.1, "conductivity_by_axis_W_per_m_K": {"a": 3.5, "b": 3.5, "c": 2.3}, "isotopically_pure_conductivity_W_per_m_K": 3.1, "conductivity_in_100_nm_grains_W_per_m_K": 1.7, "conductivity_by_axis_within_one_100_nm_grain_W_per_m_K": {"a": 1.9, "b": 1.9, "c": 1.3}, "frequency_below_which_heat_is_carried_in_100_nm_grains_cm-1": {"50%": 38, "90%": 76}, "percent_of_heat_by_the_lowest_three_branches_in_100_nm_grains": 85, "lattice_thermal_diffusivity_mm2_per_s": 1.7, "isochoric_heat_capacity_MJ_per_m3_K": 1.88, "heat_carriers": {"median_free_path_nm": 79, "median_speed_km_per_s": 1.9, "median_lifetime_ps": 40, "percent_of_heat_capacity_that_carries_half_the_heat": 0.48}, "frequency_below_which_heat_is_carried_cm-1": {"50%": 28, "90%": 57}, "percent_of_heat_by_frequency_cm-1": {"0 to 20": 27, "20 to 30": 23, "30 to 40": 23, "40 to 50": 12, "50 to 60": 5, "60 to 70": 2, "70 to 80": 2, "over 80": 5}, "percent_of_heat_by_branch": {"1": 27, "2": 39, "3": 25, "4": 1, "5": 1, "6": 1, "7 to 24": 4}, "modes_that_carry_the_most_heat": [{"branch": 3, "at": "q = (1/11, 0, 0)", "equivalent_wavevectors": 4, "frequency_cm-1": 20, "speed_km_per_s": 3.5, "lifetime_ps": 110, "percent_of_heat": 5.9}, {"branch": 3, "at": "q = (1/11, 0, 1/11)", "equivalent_wavevectors": 8, "frequency_cm-1": 27, "speed_km_per_s": 3.2, "lifetime_ps": 66, "percent_of_heat": 5.3}, {"branch": 1, "at": "q = (1/11, 0, 0)", "equivalent_wavevectors": 4, "frequency_cm-1": 10, "speed_km_per_s": 2.0, "lifetime_ps": 230, "percent_of_heat": 4.1}, {"branch": 2, "at": "q = (1/11, 0, 0)", "equivalent_wavevectors": 4, "frequency_cm-1": 12, "speed_km_per_s": 2.0, "lifetime_ps": 190, "percent_of_heat": 3.4}, {"branch": 3, "at": "q = (1/11, 1/11, 0)", "equivalent_wavevectors": 4, "frequency_cm-1": 28, "speed_km_per_s": 3.4, "lifetime_ps": 64, "percent_of_heat": 2.9}, {"branch": 2, "at": "q = (1/11, 0, 1/11)", "equivalent_wavevectors": 8, "frequency_cm-1": 16, "speed_km_per_s": 2.0, "lifetime_ps": 87, "percent_of_heat": 2.8}, {"branch": 3, "at": "q = (1/11, 1/11, 1/11)", "equivalent_wavevectors": 8, "frequency_cm-1": 33, "speed_km_per_s": 3.2, "lifetime_ps": 35, "percent_of_heat": 2.5}, {"branch": 2, "at": "q = (2/11, 1/11, 0)", "equivalent_wavevectors": 8, "frequency_cm-1": 24, "speed_km_per_s": 1.9, "lifetime_ps": 100, "percent_of_heat": 2.4}], "heat_capacity_weighted_anharmonic_linewidth_percent_of_frequency": 2.9, "that_linewidth_without_four_phonon_scattering_percent": 1.9, "cubic_forces_at_classical_thermal_displacements_percent_of_harmonic": 23, "four_phonon_percent_of_heat_carrying_phonons_scattering": 16, "tunnelling_percent_of_conductivity": 3}, "ground_state": {"method": "r²SCAN", "program": "dft", "energy_above_hull_meV_per_atom": 25, "magnetic_order": "antiferromagnetic"}, "notes_on_the_results": {"notes": ["The conductivity would be 21% higher without four-phonon scattering, and unchanged in the relaxation-time approximation.", "Our own correction for the longest sound waves, which phono3py's mesh samples poorly, gives 14% of the conductivity.", "Tunnelling isn't calculated again for the mean values without four-phonon scattering, with one isotope of each element and in grains, but is held at 0.08 W/(m K).", "By the fitted force constants, the lowest optical mode at Γ is 72 cm⁻¹, moving the atoms mostly perpendicular to c, with 44% of its kinetic energy on Se, 37% on Cu (37% on Cu2) and 19% on Fe; and the lowest mode of the waves that double the cell, at Z, is 44 cm⁻¹, moving the atoms mostly perpendicular to c, with 55% of its kinetic energy on Se, 24% on Fe and 21% on Cu (14% on Cu1).", "A separate calculation of its harmonic spectrum, by frozen waves, found no imaginary mode at its own wavevectors.", "The remaining notes are on the crystal's structure and ground state.", "The crystal's relaxation began in space group P-42c with 16 atoms in the primitive cell, and ended within 0.03 Å of the higher symmetry of space group P-42m.", "The crystal lies 25 meV per atom above another structure of this formula, one from our own calculations in space group P-42m too but with its atoms arranged differently."]}, "run_times": {"this_property": ["Drawing of randomly displaced supercells: 1 s on 4 vCPUs (Intel Xeon).", "r²SCAN single point, 72 runs (spin-polarised): from 68 s (80 atoms, 2×2×2 k-mesh) to 4.8 min (80 atoms, 3×3×3 k-mesh) on 16 vCPUs (AMD EPYC), summing to 2.9 h.", "PBEsol+U single point, 6 runs (16 atoms, spin-polarised): from 14 s (16 k-points, light settings) to 75 s (128 k-points) on 4 vCPUs (AMD EPYC), summing to 3.0 min.", "PBEsol+U relaxation (16 atoms, 64 k-points, spin-polarised, 7 steps): 40 s on 16 vCPUs (AMD EPYC).", "PBEsol+U search for the lowest filling of the orbitals (16 atoms, 8 k-points, spin-polarised, light settings): 14 s on 4 vCPUs (AMD EPYC).", "PBEsol+U single point with band energies (16 atoms, 128 k-points, bands at 63 k-points, spin-polarised): 48 s on 16 vCPUs (AMD EPYC).", "PBEsol+U single point with band energies (16 atoms, 128 k-points, bands at 14 k-points, spin-polarised): 75 s on 4 vCPUs (AMD EPYC).", "PBEsol+U DFPT permittivity and Born charges with their ground state (16 atoms, 128 k-points, 400-point k-mesh for the field's response in a reduced basis, spin-polarised): 18 min on 32 vCPUs (AMD EPYC).", "phono3py and FourPhonon, phonon Boltzmann transport with three-phonon scattering and randomly sampled four-phonon processes, after a fit of force constants to given forces (8 atoms, 1,331 three-phonon q-points): 2.6 min on 16 vCPUs (Intel Xeon).", "Together these used 56 vCPU-hours."]}}